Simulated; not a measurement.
{"material": "Cd(0001) on MoC(10−10) (tungsten carbide structure)", "family": "metal films on conducting carbides and nitrides", "design": {"metal": "Cd(0001)", "substrate": "MoC(10-10)"}, "interface": "Cd(0001) on MoC(10−10) (tungsten carbide structure)", "metal_structure": "hcp", "model": "A clean film on a clean face, at 0 K. It is strained to a common cell with at least six of its atoms to a layer, and never to a smaller one or a multiple of that, even where the two lattices match, so it usually meets the face at many different sites. The work of adhesion is the work to part them, or twice the metal's surface energy if that is less. The contact angle follows from it by the Young–Dupré equation.", "method": "r²SCAN+rVV10 with PAW at 450 eV, in the DFT code. The learned potential PET-MAD searched for the face's reconstruction and the film's placing, and DFT relaxed the lowest that it found, with the ceramic's lower half held and the film's outer layers rigid. There is no dipole correction. Each material's crystal and surface energy, and an insulator's band edges, were calculated once beforehand, and aren't among this design's timed runs.", "check_against_measurements": {"summary": "The work of adhesion was compared with published wetting, mostly read at second hand (Samsonov 1980, Xiao 1996, Nicholas 1998, Frage 2002, and others). Nearly all is of liquid drops, whose works were divided by 0.78, the median ratio of the liquids' measured tensions to the calculated surface energies. Only six pairs on these crystals were scored, too few for a verdict. Changes between Ag, Cu, Co and Ni on TiN were 0.89 J/m² off, against 1.68 for predicting none. The one change of substrate was 2.7 J/m² off, against a single doubtful angle for Co on ZrN, so the least change is supported only for a change of metal. On TiN and TiC, Ag, Cu, Co and Sn came out 0.5 to 1.2 J/m² too high. Pairs that reacted in the laboratory or were disputed were left out, though some are allowed here, such as Co on TiC. The angle was not scored, and the height is unchecked. Those six are all on the rock salt structure. Two that were found later, Cu on Mo₂C and Ag on Ti₂SnC, were missed by 0.1 and 0.2 J/m². The second was calculated to wet fully, so its value is just twice silver's surface energy. The other structures are unchecked, as are films of Sb, Bi and compounds.", "properties": {"work of adhesion": {"bar": "missed, with an error in a change of 1.30 J/m² where at most 0.45 was allowed, on 4 independent changes where 8 were needed", "least_change_taken_as_resolved": "1.5 J/m²"}}}, "work_of_adhesion_J_per_m2": 0.92, "work_to_part_J_per_m2": 1.59, "work_to_part_before_sides_relax_J_per_m2": 1.9, "work_to_part_by_PET_MAD_J_per_m2": 1.01, "given_back_as_sides_relax_J_per_m2": {"film": 0.23, "ceramic": 0.08}, "contact_angle_degrees": 0, "metal_surface_energy_J_per_m2": 0.46, "ceramic_surface_energy_mean_of_both_faces_J_per_m2": 3.73, "first_layer_above_highest_ceramic_atom_angstrom": 2.4, "first_layer_to_nearest_ceramic_atom": {"Cd–Mo": {"least_angstrom": 3.05, "mean_angstrom": 3.34, "film_atoms": 12, "film_atoms_near_the_least": 10, "near_means_within_angstrom": 0.35}, "Cd–C": {"least_angstrom": 2.33, "mean_angstrom": 2.63, "film_atoms": 12, "film_atoms_near_the_least": 10, "near_means_within_angstrom": 0.35}}, "in_the_top_angstrom_of_a_cell_of_the_bare_face": "1 C and 1 Mo", "area_angstrom2": 90.0, "film_principal_strains": [0.0179, -0.035], "angle_as_laid_between_film_shortest_in_plane_bond_and_face_shortest_repeat_degrees": 19.0, "k_mesh": [3, 3, 1], "crystals": ["MoC is indexed in P-6m2, with a = 2.906 Å, c = 2.815 Å, as DFT relaxed it. It started from the Materials Project's entry mp-2305, which PET-MAD relaxed first."], "structure_relaxed_by_PET_MAD": {"cell_angstrom": [[2.906, -8.445, 0.0], [8.718, 5.63, 0.0], [0.0, 0.0, 30.466]], "elements": ["Mo", "Mo", "Mo", "Mo", "Mo", "Mo", "Mo", "Mo", "Mo", "Mo", "Mo", "C", "C", "C", "C", "C", "C", "C", "C", "C", "C", "C", "Mo", "Mo", "Mo", "Mo", "Mo", "Mo", "Mo", "Mo", "Mo", "Mo", "Mo", "C", "C", "C", "C", "C", "C", "C", "C", "C", "C", "C", "Mo", "Mo", "Mo", "Mo", "Mo", "Mo", "Mo", "Mo", "Mo", "Mo", "Mo", "C", "C", "C", "C", "C", "C", "C", "C", "C", "C", "C", "Mo", "Mo", "Mo", "Mo", "Mo", "Mo", "Mo", "Mo", "Mo", "Mo", "Mo", "C", "C", "C", "C", "C", "C", "C", "C", "C", "C", "C", "Cd", "Cd", "Cd", "Cd", "Cd", "Cd", "Cd", "Cd", "Cd", "Cd", "Cd", "Cd", "Cd", "Cd", "Cd", "Cd", "Cd", "Cd", "Cd", "Cd", "Cd", "Cd", "Cd", "Cd", "Cd", "Cd", "Cd", "Cd", "Cd", "Cd", "Cd", "Cd", "Cd", "Cd", "Cd", "Cd", "Cd", "Cd", "Cd", "Cd", "Cd", "Cd", "Cd", "Cd", "Cd", "Cd", "Cd", "Cd"], "positions_angstrom": [[4.364, -4.221, 5.885], [1.458, -4.221, 5.885], [7.27, -1.406, 5.885], [4.364, -1.406, 5.885], [1.458, -1.406, 5.885], [7.27, 1.409, 5.885], [4.364, 1.409, 5.885], [4.364, -7.036, 5.885], [10.176, -1.406, 5.885], [7.27, 4.224, 5.885], [7.27, -4.221, 5.885], [2.91, -2.814, 5.5], [8.722, 2.816, 5.5], [5.816, 0.001, 5.5], [2.91, 0.001, 5.5], [0.004, 0.001, 5.5], [5.816, 2.816, 5.5], [5.816, -5.629, 5.5], [2.91, -5.629, 5.5], [8.722, 0.001, 5.5], [8.722, -2.814, 5.5], [5.816, -2.814, 5.5], [5.812, -5.63, 8.004], [2.906, -5.63, 8.004], [8.718, -2.815, 8.004], [5.812, -2.815, 8.004], [2.906, -2.815, 8.004], [8.718, -0.0, 8.004], [5.812, -0.0, 8.004], [2.906, -0.0, 8.004], [0.0, -0.0, 8.004], [8.718, 2.814, 8.004], [5.812, 2.814, 8.004], [4.359, -4.222, 8.832], [1.453, -4.222, 8.832], [7.265, -1.408, 8.832], [4.359, -1.408, 8.832], [1.453, -1.408, 8.832], [7.265, 1.407, 8.832], [4.359, 1.407, 8.832], [4.359, -7.037, 8.832], [10.171, -1.408, 8.832], [7.265, 4.222, 8.832], [7.265, -4.222, 8.832], [4.358, -5.63, 10.507], [10.17, 0.0, 10.508], [7.262, -2.815, 10.507], [4.356, -2.816, 10.504], [1.453, -2.816, 10.505], [7.264, -0.0, 10.51], [4.358, -0.001, 10.506], [1.452, -0.001, 10.506], [10.169, -2.814, 10.507], [7.266, 2.814, 10.504], [4.358, 2.814, 10.508], [2.904, -4.222, 11.339], [8.718, 1.403, 11.343], [5.808, -1.412, 11.341], [2.904, -1.417, 11.337], [8.718, 4.213, 11.335], [5.811, 1.4, 11.341], [2.904, 1.4, 11.341], [2.906, -7.039, 11.339], [8.717, -1.408, 11.341], [8.717, -4.226, 11.336], [5.808, -4.226, 11.34], [5.807, -5.626, 13.027], [2.9, -5.63, 13.027], [8.718, -2.807, 13.027], [5.812, -2.808, 13.03], [2.904, -2.818, 13.041], [8.714, 0.002, 13.046], [5.813, -0.001, 13.049], [2.908, -0.005, 13.026], [11.621, -2.825, 13.021], [8.714, 2.804, 13.035], [5.806, 2.804, 13.021], [4.366, -4.234, 13.751], [1.45, -4.231, 13.748], [7.253, -1.405, 13.733], [4.353, -1.413, 13.744], [1.443, -1.411, 13.744], [7.264, 1.4, 13.751], [4.355, 1.397, 13.745], [4.355, -7.053, 13.753], [10.168, -1.412, 13.732], [7.246, 4.219, 13.715], [7.27, -4.229, 13.719], [5.573, 0.36, 17.04], [6.921, -2.295, 15.845], [8.807, -0.536, 17.026], [10.597, 1.53, 16.037], [12.64, 3.873, 15.985], [7.675, -5.381, 15.853], [9.747, -3.354, 15.888], [11.594, -1.206, 15.771], [13.537, 1.072, 16.028], [10.577, -6.427, 15.937], [12.58, -4.152, 16.043], [14.478, -1.806, 15.832], [5.38, -1.338, 19.527], [6.398, -3.97, 18.526], [8.35, -2.1, 19.581], [10.32, 0.197, 19.533], [12.12, 2.329, 18.668], [7.247, -6.707, 19.584], [9.27, -4.832, 18.613], [11.178, -2.602, 18.586], [13.135, -0.49, 18.963], [7.337, 0.897, 19.438], [9.258, 3.063, 19.224], [14.153, -3.268, 18.868], [5.758, 0.421, 22.18], [6.727, -2.394, 22.18], [8.664, -0.283, 22.18], [10.601, 1.829, 22.18], [12.539, 3.94, 22.18], [7.695, -5.209, 22.18], [9.633, -3.098, 22.18], [11.57, -0.986, 22.18], [13.507, 1.125, 22.18], [10.601, -5.912, 22.18], [12.539, -3.801, 22.18], [14.476, -1.69, 22.18], [5.435, -1.221, 24.966], [6.404, -4.036, 24.966], [8.341, -1.925, 24.966], [10.278, 0.187, 24.966], [12.216, 2.298, 24.966], [7.373, -6.851, 24.966], [9.31, -4.739, 24.966], [11.247, -2.628, 24.966], [13.184, -0.517, 24.966], [7.373, 0.89, 24.966], [9.31, 3.002, 24.966], [14.153, -3.332, 24.966]]}, "structure_relaxed_by_DFT": {"cell_angstrom": [[2.906, -8.445, 0.0], [8.718, 5.63, 0.0], [0.0, 0.0, 30.466]], "elements": ["Mo", "Mo", "Mo", "Mo", "Mo", "Mo", "Mo", "Mo", "Mo", "Mo", "Mo", "C", "C", "C", "C", "C", "C", "C", "C", "C", "C", "C", "Mo", "Mo", "Mo", "Mo", "Mo", "Mo", "Mo", "Mo", "Mo", "Mo", "Mo", "C", "C", "C", "C", "C", "C", "C", "C", "C", "C", "C", "Mo", "Mo", "Mo", "Mo", "Mo", "Mo", "Mo", "Mo", "Mo", "Mo", "Mo", "C", "C", "C", "C", "C", "C", "C", "C", "C", "C", "C", "Mo", "Mo", "Mo", "Mo", "Mo", "Mo", "Mo", "Mo", "Mo", "Mo", "Mo", "C", "C", "C", "C", "C", "C", "C", "C", "C", "C", "C", "Cd", "Cd", "Cd", "Cd", "Cd", "Cd", "Cd", "Cd", "Cd", "Cd", "Cd", "Cd", "Cd", "Cd", "Cd", "Cd", "Cd", "Cd", "Cd", "Cd", "Cd", "Cd", "Cd", "Cd", "Cd", "Cd", "Cd", "Cd", "Cd", "Cd", "Cd", "Cd", "Cd", "Cd", "Cd", "Cd", "Cd", "Cd", "Cd", "Cd", "Cd", "Cd", "Cd", "Cd", "Cd", "Cd", "Cd", "Cd"], "positions_angstrom": [[4.364, -4.221, 5.885], [1.458, -4.221, 5.885], [7.27, -1.406, 5.885], [4.364, -1.406, 5.885], [1.458, -1.406, 5.885], [7.27, 1.409, 5.885], [4.364, 1.409, 5.885], [4.364, -7.036, 5.885], [10.176, -1.406, 5.885], [7.27, 4.224, 5.885], [7.27, -4.221, 5.885], [2.91, -2.814, 5.5], [8.722, 2.816, 5.5], [5.816, 0.001, 5.5], [2.91, 0.001, 5.5], [0.004, 0.001, 5.5], [5.816, 2.816, 5.5], [5.816, -5.629, 5.5], [2.91, -5.629, 5.5], [8.722, 0.001, 5.5], [8.722, -2.814, 5.5], [5.816, -2.814, 5.5], [5.812, -5.63, 8.004], [2.906, -5.63, 8.004], [8.718, -2.815, 8.004], [5.812, -2.815, 8.004], [2.906, -2.815, 8.004], [8.718, -0.0, 8.004], [5.812, -0.0, 8.004], [2.906, -0.0, 8.004], [0.0, -0.0, 8.004], [8.718, 2.814, 8.004], [5.812, 2.814, 8.004], [4.359, -4.222, 8.832], [1.453, -4.222, 8.832], [7.265, -1.408, 8.832], [4.359, -1.408, 8.832], [1.453, -1.408, 8.832], [7.265, 1.407, 8.832], [4.359, 1.407, 8.832], [4.359, -7.037, 8.832], [10.171, -1.408, 8.832], [7.265, 4.222, 8.832], [7.265, -4.222, 8.832], [4.36, -5.63, 10.522], [10.171, -0.0, 10.526], [7.264, -2.814, 10.526], [4.358, -2.815, 10.525], [1.453, -2.816, 10.524], [7.264, -0.0, 10.53], [4.358, -0.001, 10.526], [1.451, 0.0, 10.522], [10.168, -2.815, 10.524], [7.264, 2.814, 10.524], [4.36, 2.814, 10.524], [2.906, -4.222, 11.354], [8.718, 1.408, 11.36], [5.811, -1.408, 11.362], [2.904, -1.411, 11.352], [8.714, 4.224, 11.352], [5.81, 1.403, 11.361], [2.906, 1.406, 11.353], [2.906, -7.036, 11.353], [8.717, -1.404, 11.364], [8.715, -4.222, 11.357], [5.816, -4.224, 11.355], [5.809, -5.627, 13.033], [2.904, -5.628, 13.031], [8.721, -2.81, 13.04], [5.812, -2.818, 13.038], [2.901, -2.816, 13.041], [8.715, 0.003, 13.053], [5.811, -0.0, 13.052], [2.905, -0.001, 13.031], [11.625, -2.817, 13.032], [8.711, 2.817, 13.032], [5.805, 2.812, 13.037], [4.37, -4.233, 13.723], [1.457, -4.213, 13.704], [7.254, -1.413, 13.715], [4.346, -1.417, 13.71], [1.438, -1.403, 13.712], [7.268, 1.413, 13.717], [4.351, 1.4, 13.702], [4.361, -7.046, 13.735], [10.181, -1.4, 13.713], [7.259, 4.236, 13.718], [7.274, -4.237, 13.728], [5.597, 0.429, 17.027], [6.894, -2.199, 15.902], [8.797, -0.437, 17.012], [10.558, 1.621, 16.017], [12.623, 3.964, 15.988], [7.626, -5.232, 15.948], [9.74, -3.302, 15.954], [11.57, -1.146, 15.858], [13.483, 1.129, 16.047], [10.517, -6.304, 15.919], [12.582, -4.044, 16.047], [14.465, -1.708, 15.904], [5.386, -1.352, 19.486], [6.389, -4.024, 18.602], [8.353, -2.083, 19.502], [10.32, 0.191, 19.48], [12.143, 2.296, 18.652], [7.305, -6.773, 19.532], [9.315, -4.822, 18.714], [11.222, -2.608, 18.655], [13.16, -0.502, 19.25], [7.364, 0.886, 19.437], [9.305, 3.056, 19.319], [14.181, -3.29, 18.789], [5.762, 0.4, 22.143], [6.731, -2.415, 22.143], [8.668, -0.304, 22.143], [10.606, 1.808, 22.143], [12.543, 3.919, 22.143], [7.7, -5.23, 22.143], [9.637, -3.118, 22.143], [11.574, -1.007, 22.143], [13.512, 1.104, 22.143], [10.606, -5.933, 22.143], [12.543, -3.822, 22.143], [14.48, -1.711, 22.143], [5.44, -1.242, 24.928], [6.408, -4.057, 24.928], [8.345, -1.946, 24.928], [10.283, 0.166, 24.928], [12.22, 2.277, 24.928], [7.377, -6.872, 24.928], [9.314, -4.76, 24.928], [11.251, -2.649, 24.928], [13.189, -0.538, 24.928], [7.377, 0.869, 24.928], [9.314, 2.981, 24.928], [14.157, -3.353, 24.928]]}, "work_of_adhesion_is_capped": "The calculated work to part is larger than the metal's own work of cohesion, so the work of adhesion is the latter. The work to part is the interface's, and a margin of under about 0.1 J/m² doesn't settle which would break first.", "run_times": ["search of a film's placings with PET-MAD (136 atoms): 92 s on 16 vCPUs (AMD EPYC).", "r²SCAN+rVV10 relaxation of a slab, 5 runs (48 to 136 atoms): 53 to 657 s each on 16 vCPUs (AMD EPYC, Intel Xeon)."]}